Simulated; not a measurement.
{"formula": "Mg3Ti9O20", "space_group": "P1", "property": "band gap", "method": {"name": "HSE06, without phonons or spin–orbit coupling", "program": "dft", "known_error": "In our tests on seven magnetic oxides of Ti or V, HSE06's gap was 0.9 to 2.2 eV wider than the measured one."}, "notes": ["Those differ slightly, which adds to the error of any difference between the runs, and can by itself fail a check.", "The least direct gap is taken within one spin.", "HSE06 can hold up moments and open a false gap in a compound that is really a metal, as many with one d electron or a mixed valence are.", "Coordinates of k are in the reciprocal axes of the conventional cell.", "The remaining notes are on the crystal's structure and ground state.", "r²SCAN+U can choose the wrong magnetic order, or give one to a crystal that really has none.", "A U can give moments to a compound with one d electron that really has none, as it does the metal SrVO₃, and VO₂, whose ions really pair.", "With a U, an order of the d orbitals can distort a crystal far more than it really does."], "caution": "The crystal's structure or ground state is in some doubt; see the notes after the results.", "values": {"band_gap_eV": 0.83, "gap_type": "between opposite spins", "valence_top_at": "zone-boundary point k = (0.5, 0, 0)", "conduction_bottom_at": "zone-boundary point k = (0.5, 0, 0)", "least_direct_gap_eV": 0.94, "least_direct_gap_at": "zone-boundary point k = (0.5, −0.5, 0)", "sizes_of_the_largest_moments_within_atomic_spheres_μB": {"Ti": 0.65}}, "structure": {"cell": {"a": 7.464, "b": 10.467, "c": 10.699, "alpha": 97.25, "beta": 105.42, "gamma": 109.82}, "sites": [["Mg", "1a", 0, 0, 0], ["Mg", "1a", 0.0007, 0.4993, 0.9992], ["Mg", "1a", 0.4435, 0.3324, 0.5002], ["Mg", "1a", 0.4464, 0.8339, 0.5004], ["Mg", "1a", 0.5001, 0.2495, 0.0013], ["Mg", "1a", 0.502, 0.7504, 0.0006], ["Ti", "1a", 0.0738, 0.2095, 0.8181], ["Ti", "1a", 0.0762, 0.7061, 0.8194], ["Ti", "1a", 0.1909, 0.0347, 0.3139], ["Ti", "1a", 0.1907, 0.5324, 0.314], ["Ti", "1a", 0.2556, 0.2972, 0.1835], ["Ti", "1a", 0.2569, 0.8005, 0.1849], ["Ti", "1a", 0.3756, 0.6269, 0.6867], ["Ti", "1a", 0.3783, 0.1263, 0.6864], ["Ti", "1a", 0.5697, 0.4558, 0.8144], ["Ti", "1a", 0.5749, 0.958, 0.8182], ["Ti", "1a", 0.6856, 0.7823, 0.3123], ["Ti", "1a", 0.6867, 0.285, 0.3163], ["Ti", "1a", 0.7551, 0.0503, 0.1828], ["Ti", "1a", 0.7576, 0.5464, 0.1807], ["Ti", "1a", 0.8704, 0.3765, 0.6842], ["Ti", "1a", 0.8737, 0.8768, 0.6881], ["Ti", "1a", 0.9443, 0.0793, 0.5003], ["Ti", "1a", 0.9494, 0.5853, 0.5002], ["O", "1a", 0.0068, 0.8526, 0.862], ["O", "1a", 0.008, 0.3519, 0.8653], ["O", "1a", 0.0335, 0.1341, 0.1865], ["O", "1a", 0.0362, 0.6366, 0.1852], ["O", "1a", 0.0966, 0.0381, 0.684], ["O", "1a", 0.1014, 0.5479, 0.6836], ["O", "1a", 0.1425, 0.9217, 0.1361], ["O", "1a", 0.1444, 0.4226, 0.1375], ["O", "1a", 0.2068, 0.6889, 0.9975], ["O", "1a", 0.2091, 0.1892, 0.0027], ["O", "1a", 0.2311, 0.1392, 0.4998], ["O", "1a", 0.2405, 0.6451, 0.5007], ["O", "1a", 0.2995, 0.409, 0.3633], ["O", "1a", 0.3056, 0.9108, 0.3617], ["O", "1a", 0.3488, 0.7932, 0.8132], ["O", "1a", 0.3496, 0.2922, 0.8162], ["O", "1a", 0.403, 0.1967, 0.3157], ["O", "1a", 0.4124, 0.6981, 0.314], ["O", "1a", 0.4364, 0.4777, 0.638], ["O", "1a", 0.4448, 0.9802, 0.6381], ["O", "1a", 0.5065, 0.6039, 0.8635], ["O", "1a", 0.507, 0.1038, 0.8638], ["O", "1a", 0.5343, 0.8821, 0.1861], ["O", "1a", 0.5365, 0.3869, 0.1892], ["O", "1a", 0.5868, 0.2887, 0.684], ["O", "1a", 0.5991, 0.7918, 0.6875], ["O", "1a", 0.6438, 0.1699, 0.1354], ["O", "1a", 0.6445, 0.6713, 0.1384], ["O", "1a", 0.7074, 0.9381, 0.999], ["O", "1a", 0.7088, 0.4402, 0.002], ["O", "1a", 0.7372, 0.4045, 0.5003], ["O", "1a", 0.7403, 0.892, 0.5004], ["O", "1a", 0.8048, 0.1548, 0.3649], ["O", "1a", 0.8063, 0.6622, 0.3662], ["O", "1a", 0.8465, 0.5417, 0.8122], ["O", "1a", 0.8496, 0.0398, 0.8135], ["O", "1a", 0.9116, 0.9459, 0.3164], ["O", "1a", 0.9189, 0.4567, 0.3168], ["O", "1a", 0.9384, 0.7285, 0.6341], ["O", "1a", 0.9427, 0.2235, 0.636]], "relaxed_in": "r²SCAN+U (U = 1.4 eV on Ti)", "starting_structure": "a calculated one from the Materials Project"}, "ground_state": {"method": "r²SCAN+U", "program": "dft", "energy_above_hull_meV_per_atom": 0, "band_gap_eV": 0.3, "magnetic_order": "ferrimagnetic", "kind_of_order_is_decided_in_this_method": false}, "notes_on_the_results": {"notes": ["The valence top is in the majority spin, and the conduction bottom in the other.", "The remaining notes are on the crystal's structure and ground state.", "The crystal's relaxation began in space group Cm with 32 atoms in the primitive cell, and didn't keep that symmetry.", "Against the structure on which the magnetic orders were first compared, the lowest one's relaxation shifts atoms by up to 0.10 Å."]}, "run_times": {"this_property": ["HSE06 single point with band energies (64 atoms, 8 k-points, bands at 5 k-points, spin-polarised): 5.4 min on 32 vCPUs (AMD EPYC).", "PBEsol+U single point, 2 runs (64 atoms, 4 k-points, spin-polarised): 29 to 45 s each on 4 vCPUs (AMD EPYC).", "PBEsol+U search for the lowest filling of the orbitals (64 atoms, 4 k-points, spin-polarised, light settings): 2.2 min on 16 vCPUs (AMD EPYC).", "HSE06 single point with band energies (64 atoms, 8 k-points, bands at 5 k-points, spin-polarised): 22 min on 32 vCPUs (AMD EPYC).", "Together these used 15 vCPU-hours."]}}